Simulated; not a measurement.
{"material": "amorphous As₃₁Se₅₈Te₁₁", "nominal_atomic_percent": {"As": 31.0, "Se": 58.0, "Te": 11.0}, "how_its_cells_were_made": "A learned potential (a NEP) cooled 6 melts of about 100 atoms (starting temperature 1200 K) at 0.7 K/ps, under 0.3 GPa, and another, PET-MAD, annealed them. VASP, in r²SCAN+rVV10 without spin, then relaxed each glass's atoms and volume at 0 K. The melts were cooled under a load, which was chosen to bring six trial glasses near their measured densities. So fast a quench leaves more disorder than a real glass has, and the composition may really crystallise or unmix.", "cell": "Number 3 of 6. One cell's values scatter about the glass's.", "atoms_in_the_cell": {"As": 30, "Se": 57, "Te": 11}, "structure": {"method": "A learned potential's quench, last relaxed in r²SCAN+rVV10 by our DFT code.", "cubic_cell_side_angstrom": 14.433, "positions_angstrom": {"As": [[2.79, 8.4, 1.18], [8.48, 10.98, 1.88], [6.6, 1.35, 14.37], [1.16, 9.39, 12.23], [5.63, 11.01, 7.38], [13.33, 10.96, 9.91], [12.84, 13.85, 7.71], [8.09, 6.51, 6.65], [1.54, 10.39, 3.88], [10.05, 0.26, 14.23], [2.4, 3.57, 8.32], [3.54, 5.45, 5.32], [9.46, 7.98, 12.05], [11.01, 9.0, 0.54], [8.28, 3.0, 9.87], [6.34, 1.41, 7.45], [13.19, 5.88, 7.3], [14.27, 3.39, 13.11], [2.52, 1.6, 11.63], [0.28, 3.87, 4.59], [12.92, 13.63, 1.71], [12.64, 6.48, 12.93], [6.54, 5.9, 10.44], [12.19, 3.55, 1.71], [11.73, 13.91, 11.01], [2.05, 12.23, 6.82], [4.6, 13.25, 13.05], [11.17, 5.95, 4.37], [5.5, 8.59, 5.41], [0.4, 5.84, 10.38]], "Se": [[11.67, 2.2, 3.55], [0.75, 13.12, 1.13], [2.54, 13.62, 11.91], [2.48, 10.48, 10.49], [13.8, 10.81, 4.84], [8.26, 2.91, 7.46], [11.52, 12.72, 14.34], [0.83, 7.64, 8.75], [2.71, 3.57, 4.12], [5.94, 3.52, 10.25], [5.13, 9.47, 12.42], [4.12, 13.98, 0.93], [7.91, 13.76, 0.45], [6.11, 10.55, 1.59], [14.14, 1.22, 6.78], [4.97, 4.27, 13.26], [4.46, 4.49, 7.37], [8.86, 5.38, 4.63], [9.55, 0.07, 11.85], [8.88, 5.38, 10.06], [6.73, 5.88, 12.9], [13.6, 4.26, 9.03], [5.74, 0.76, 12.17], [11.27, 7.94, 5.71], [9.72, 10.06, 13.21], [4.13, 12.78, 7.97], [5.43, 10.96, 4.95], [12.09, 4.18, 12.45], [13.45, 1.88, 0.4], [11.08, 11.78, 10.02], [7.87, 8.73, 5.78], [2.04, 10.29, 14.27], [1.07, 8.24, 2.92], [3.08, 1.41, 9.26], [5.49, 7.56, 3.24], [13.82, 11.0, 12.29], [12.02, 4.3, 5.93], [0.74, 5.85, 5.9], [14.01, 4.93, 2.52], [7.75, 12.25, 7.67], [10.85, 6.62, 0.11], [10.24, 7.01, 7.64], [8.35, 11.86, 4.12], [2.56, 13.63, 4.91], [11.65, 7.67, 11.05], [9.39, 8.76, 2.33], [1.94, 6.56, 14.31], [5.79, 5.5, 4.33], [7.11, 14.03, 9.0], [0.09, 1.72, 11.42], [14.39, 13.11, 9.44], [11.46, 0.88, 9.04], [6.67, 0.36, 5.33], [8.43, 2.76, 13.6], [2.22, 9.86, 6.15], [7.23, 2.49, 2.82], [2.54, 4.74, 10.45]], "Te": [[1.98, 0.97, 0.82], [6.29, 8.48, 0.0], [12.44, 11.21, 2.74], [8.94, 1.43, 4.53], [8.31, 8.93, 9.84], [3.18, 8.28, 9.46], [10.3, 13.48, 3.75], [3.61, 4.88, 0.84], [6.79, 10.86, 11.08], [8.29, 4.2, 1.33], [0.24, 0.19, 4.52]]}}, "density": {"method": "The volume that VASP's r²SCAN+rVV10 gave after the learned potential's quench.", "known_error": "It was about 4% under the measured density in 32 chalcogenide glasses and films.", "g_per_cm3": 4.5}, "thermal_conductivity": {"method": "Calculated by the harmonic theory of Allen and Feldman, in r²SCAN+rVV10 without spin, by our plane-wave PAW DFT code. That relaxed the cell's atoms again at its volume, to 0.003 eV/Å, and found its force constants by perturbation theory, at 300 eV and Γ. They were interpolated to 4×4×4 wavevectors, with the long-ranged forces of the Born charges. A mode's diffusivity sums its couplings to the others by the heat flux, and we gave that sum's delta function a Gaussian's standard deviation of 0.37 meV, which is four spacings of the lower half of the modes. The modes have Bose–Einstein statistics, and the structure is frozen at every temperature. Anharmonicity, the long free paths of sound waves, any electrons' heat and a film's interfaces are left out.", "known_error": "It usually reads low, and it failed its check on changes. For about 35 chalcogenide glasses and films at room temperature, it gave a median of about 0.75 of the measured value, and 0.6 to 1.15 for eight in ten. Most bulk selenides read about 0.7, as did Ge₂Sb₂Te₅, the best-measured film, while one laboratory's films and two Te-rich glasses mostly read high. It followed the changes among bulk Ge–Ga–Se glasses, but among like tellurides it did worse than assuming none. Other temperatures are unchecked, and many such glasses soften or crystallise below 600 K.", "at_300_k_w_per_m_k": 0.136, "along_x_y_and_z_at_300_k_w_per_m_k": [0.143, 0.125, 0.138], "by_temperature_w_per_m_k": {"100 K": 0.122, "150 K": 0.13, "200 K": 0.133, "250 K": 0.135, "300 K": 0.136, "400 K": 0.137, "500 K": 0.137, "600 K": 0.137}}, "dielectric_response": {"method": "Perturbation theory in r²SCAN+rVV10 by our DFT code, on one shifted k-point, with the ions' part from the harmonic modes at Γ. One soft mode can dominate that part in a cell.", "known_error": "These weren't checked against measurements, and defect levels in a quenched cell's gap can inflate them. In 99 chalcogenide cells the electronic constant was a median 6% above that of a method in VASP, and the static one 9%. In this cell, the program warned that the k-points may be too few for this response.", "electronic_dielectric_constant": 8.61, "static_dielectric_constant": 12.6, "mean_born_charges_e": {"As": 1.81, "Se": -1.1, "Te": 0.75}}, "run_times": ["r²SCAN+rVV10 relaxation, perturbation theory with a field and Allen–Feldman sums in our DFT code (98 atoms): 1,161 s on 16 vCPUs (AMD EPYC)."]}